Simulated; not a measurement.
{"material": "amorphous SiO₂/largely crystalline HfO₂ with an oxide layer of 50% Ac and 50% Sn", "family": "dipole layers between amorphous silica and largely crystalline hafnia", "design": {"dopant": "Ac", "codopant": "Sn", "share": 50}, "added_cations_1e14_per_cm2": {"Ac": 3.63, "Sn": 3.63}, "method": "Learned potentials made this structure. NEP89 quenched the two films, and PET-MAD relaxed them, and then, with every mass set to 25 u, melted the middle of the stack at 5000 K, held it at 3200 K for 4.5 ps, cooled it to 1400 K in 9 ps and then to 100 K, and relaxed it. r²SCAN at 500 eV (PAW, Γ point, dipole correction) then relaxed it for up to 12 steps, towards 0.12 eV/Å. Atoms tagged 0 stayed where the potentials put them, and those tagged 2 moved as one body. The undoped stacks' and crystalline oxides' values were calculated beforehand in the DFT code, with the same PAW files. A threshold shift is the vacuum step of a blank, which is the same stack with a layer of HfO₂, less this stack's.", "check_against_measurements": "This method missed its check: for six elements, differences between mean shifts were 0.32 V off, where 0.25 was allowed and predicting no change gives 0.44. That supports a large change's direction, and not its size. The other quantities are unchecked. No measured shift was compared for Ac. No measured shift was compared for Sn.", "limits": "There is no silicon channel, gate metal or fixed charge, and the layer was put at the interface by hand. The potentials have no explicit long-range electrostatics. PET-MAD's energies favour large dipoles more than r²SCAN's do, so it probably exaggerates differences between layers. The slab's free faces can set its gap. The melt's height is fixed by an assumed volume for each oxide, which the added thickness mostly repeats.", "note": "This is one small glass. Its step scatters from glass to glass by 0.6 to 1.2 V, depending on the layer, so only the mean of many is a prediction. A state's shares are as the DFT code divides it among the atoms, and another division would give other shares.", "zero_of_the_shifts": "The blank only adds HfO₂ to HfO₂, which should shift nothing, yet its vacuum step lies 0.26 ± 0.05 V from that of the stack with no layer, for an unknown cause. So the zero of these shifts is unsure by about that much, and those from the blank were mostly more negative than the measured ones.", "threshold_shift_of_all_cells_V": {"mean": -0.503, "standard_error": 0.077, "cells": 111, "mean_from_the_stack_with_no_layer": -0.244}, "r2SCAN": {"vacuum_step_hafnia_less_silica_eV": -1.309, "slab_gap_eV": 3.218, "highest_filled_state_shares": {"Si": 0.01, "O": 0.95, "Hf": 0.03, "Ac": 0.01, "Sn": 0.0}, "lowest_empty_state_shares": {"Si": 0.03, "O": 0.61, "Hf": 0.03, "Ac": 0.05, "Sn": 0.29}, "threshold_shift_V": -0.523, "largest_force_left_eV_per_angstrom": 0.037, "dopants": {"Ac": {"effective_coordination_number": 6.41, "oxygen_bond_angstrom": 2.57, "share_of_its_oxygens_on_Si": 0.36, "share_of_its_oxygens_on_Hf": 0.5}, "Sn": {"effective_coordination_number": 4.9, "oxygen_bond_angstrom": 2.027, "share_of_its_oxygens_on_Si": 0.28, "share_of_its_oxygens_on_Hf": 0.56}}, "Si_O_Si_bridges": 44, "oxygens_on_one_Si": 8, "O_O_bonds": 0}, "structure_from_the_learned_potentials": {"cell_angstrom": [10.5, 10.5, 30.0], "elements": "Si O O O O Si O Si O O O O O O O O Si O O O O Si Si O Si Si Si Si O O O O O O O O O Si O O O Si Si O O O Si O Si Si Si Si O O Si O O O O O O O Si Si O O Si Si O Si O O Hf O O O Hf O O Hf O Hf Hf Hf O O O Hf Hf Hf O O O O O O O O O O O Hf O Hf Hf O O O Hf Hf O Hf O Hf O O O O O Hf Hf O O O O O Hf O O O O Hf Hf O Hf O O O O O O O Hf Hf O O O Ac Ac Ac Ac Sn O O Sn O O O O O O O O Sn O Sn", "tags": "1111100110011010000000000111011101111111110010011001101101101011000000012121111111212112121212121221222211211111112122222122211122122111222212221111111111111111111111", "positions_angstrom": [[1.135, 9.234, 12.722], [3.969, 3.61, 13.048], [7.654, 10.266, 12.951], [0.558, 6.215, 15.239], [6.029, 1.862, 12.399], [8.188, 0.898, 6.982], [1.486, 5.811, 5.333], [4.767, 2.747, 11.848], [0.16, 6.152, 12.483], [5.612, 6.841, 7.329], [10.018, 4.666, 8.592], [8.581, 1.087, 11.054], [9.779, 4.352, 14.058], [2.063, 1.444, 7.953], [8.684, 9.052, 10.606], [3.98, 1.221, 6.004], [5.26, 0.381, 6.575], [0.76, 6.857, 7.648], [5.217, 0.581, 8.176], [10.128, 4.132, 6.086], [8.543, 2.496, 7.308], [6.962, 6.324, 8.128], [1.515, 7.2, 6.242], [6.756, 0.891, 6.17], [4.861, 9.972, 9.284], [1.422, 6.556, 11.494], [9.264, 2.381, 10.376], [7.206, 1.27, 13.398], [9.312, 0.175, 6.008], [3.398, 1.96, 11.415], [8.027, 3.363, 9.989], [1.36, 8.173, 11.487], [3.102, 7.544, 6.456], [10.228, 10.016, 12.492], [3.377, 1.738, 14.815], [4.11, 10.222, 10.65], [6.267, 9.433, 9.868], [10.094, 2.98, 13.134], [5.371, 3.637, 10.662], [10.294, 1.754, 9.271], [6.669, 5.568, 9.561], [2.718, 2.905, 14.005], [1.259, 4.335, 6.046], [4.125, 8.691, 8.591], [1.36, 5.866, 10.017], [7.865, 5.227, 7.262], [2.407, 1.551, 6.323], [8.665, 6.732, 14.446], [10.071, 6.027, 13.979], [0.943, 5.465, 8.469], [9.067, 4.085, 7.341], [7.727, 9.148, 9.282], [6.572, 1.531, 14.831], [0.387, 9.993, 7.872], [8.803, 10.161, 11.772], [8.688, 2.172, 13.523], [1.448, 0.438, 5.627], [1.607, 0.215, 10.25], [2.821, 6.088, 12.197], [7.754, 7.709, 8.561], [10.144, 3.139, 11.537], [8.077, 10.421, 8.327], [6.876, 4.371, 10.676], [2.845, 0.457, 11.256], [0.643, 8.482, 5.689], [5.111, 9.277, 6.25], [0.287, 9.986, 6.249], [4.492, 8.036, 7.134], [2.027, 2.975, 5.589], [0.948, 0.635, 8.873], [1.867, 4.512, 7.549], [1.136, 8.552, 14.144], [8.47, 9.691, 23.129], [7.342, 9.292, 16.935], [4.589, 9.684, 24.615], [6.508, 0.935, 18.859], [10.091, 0.868, 20.511], [0.785, 2.564, 20.713], [3.74, 0.793, 19.025], [2.185, 6.238, 19.373], [6.082, 9.663, 20.614], [4.945, 7.941, 20.584], [0.635, 0.93, 24.226], [2.333, 9.605, 19.335], [7.355, 0.942, 22.845], [8.747, 6.168, 20.985], [8.846, 7.882, 18.942], [5.887, 0.937, 24.239], [7.596, 6.216, 19.328], [3.227, 6.175, 23.134], [3.55, 9.644, 21.009], [1.78, 9.677, 24.653], [6.261, 7.785, 18.905], [4.589, 6.179, 24.616], [3.49, 6.244, 21.043], [1.782, 6.175, 24.653], [2.342, 10.331, 12.641], [7.035, 6.191, 24.667], [1.784, 2.676, 24.652], [0.818, 9.736, 20.793], [4.639, 4.435, 22.651], [0.638, 7.928, 24.23], [4.636, 0.932, 22.654], [0.636, 4.428, 24.229], [0.1, 0.192, 17.202], [10.151, 8.739, 16.401], [4.592, 2.687, 24.608], [6.3, 4.689, 18.941], [7.344, 2.931, 18.94], [10.149, 7.964, 20.552], [3.788, 4.946, 18.914], [5.071, 0.931, 20.525], [3.638, 7.935, 19.0], [10.158, 4.329, 20.53], [9.882, 0.942, 22.642], [3.553, 2.762, 20.91], [9.887, 7.936, 22.646], [4.64, 7.927, 22.657], [9.84, 9.691, 24.6], [5.886, 4.437, 24.241], [8.473, 6.191, 23.134], [1.971, 9.622, 17.096], [7.358, 7.939, 22.849], [7.035, 2.689, 24.661], [7.032, 9.689, 24.658], [8.724, 9.679, 20.919], [4.918, 4.573, 20.54], [6.016, 2.774, 20.512], [2.109, 0.928, 22.838], [9.841, 6.186, 24.608], [8.887, 4.433, 18.918], [8.471, 2.692, 23.13], [3.225, 9.678, 23.136], [1.124, 0.865, 18.87], [7.493, 9.58, 19.036], [2.823, 2.809, 17.414], [9.884, 4.439, 22.645], [2.113, 7.926, 22.844], [7.357, 4.444, 22.85], [2.109, 4.427, 22.839], [0.695, 6.141, 20.771], [9.843, 2.687, 24.602], [5.888, 7.935, 24.243], [3.225, 2.679, 23.131], [8.74, 2.572, 20.79], [6.087, 6.235, 20.861], [5.245, 5.419, 14.899], [7.226, 4.214, 14.739], [0.848, 4.034, 16.637], [4.875, 1.45, 16.628], [4.822, 6.365, 17.19], [8.43, 7.784, 16.276], [2.504, 4.318, 14.85], [1.145, 2.593, 13.533], [2.339, 2.564, 19.323], [10.427, 1.832, 16.292], [9.16, 0.381, 18.652], [6.678, 3.032, 17.04], [1.18, 4.373, 19.049], [1.085, 7.99, 19.106], [7.52, 6.181, 16.976], [2.128, 6.36, 17.291], [3.436, 7.356, 15.23], [1.586, 7.894, 15.995], [7.186, 4.669, 12.231], [3.558, 5.803, 13.968]]}, "structure_after_r2SCAN": {"cell_angstrom": [10.5, 10.5, 30.0], "elements": "Si O O O O Si O Si O O O O O O O O Si O O O O Si Si O Si Si Si Si O O O O O O O O O Si O O O Si Si O O O Si O Si Si Si Si O O Si O O O O O O O Si Si O O Si Si O Si O O Hf O O O Hf O O Hf O Hf Hf Hf O O O Hf Hf Hf O O O O O O O O O O O Hf O Hf Hf O O O Hf Hf O Hf O Hf O O O O O Hf Hf O O O O O Hf O O O O Hf Hf O Hf O O O O O O O Hf Hf O O O Ac Ac Ac Ac Sn O O Sn O O O O O O O O Sn O Sn", "tags": "1111100110011010000000000111011101111111110010011001101101101011000000012121111111212112121212121221222211211111112122222122211122122111222212221111111111111111111111", "positions_angstrom": [[1.125, 9.221, 12.689], [3.978, 3.597, 12.918], [7.637, 10.229, 12.858], [0.477, 6.147, 15.149], [6.0, 1.784, 12.207], [8.188, 0.898, 6.982], [1.486, 5.811, 5.333], [4.749, 2.717, 11.719], [0.109, 6.138, 12.403], [5.612, 6.841, 7.329], [10.018, 4.666, 8.592], [8.594, 1.064, 10.983], [9.725, 4.315, 13.962], [2.063, 1.444, 7.953], [8.712, 9.029, 10.57], [3.98, 1.221, 6.004], [5.26, 0.381, 6.575], [0.76, 6.857, 7.648], [5.217, 0.581, 8.176], [10.128, 4.132, 6.086], [8.543, 2.496, 7.308], [6.962, 6.324, 8.128], [1.515, 7.2, 6.242], [6.756, 0.891, 6.17], [4.861, 9.972, 9.284], [1.394, 6.555, 11.459], [9.243, 2.374, 10.305], [7.176, 1.243, 13.243], [9.312, 0.175, 6.008], [3.354, 1.95, 11.318], [7.993, 3.323, 9.891], [1.336, 8.17, 11.444], [3.102, 7.544, 6.456], [10.234, 10.033, 12.461], [3.362, 1.689, 14.627], [4.1, 10.202, 10.645], [6.272, 9.434, 9.865], [10.06, 2.96, 13.037], [5.339, 3.597, 10.518], [10.296, 1.758, 9.22], [6.661, 5.568, 9.543], [2.716, 2.886, 13.859], [1.259, 4.335, 6.046], [4.125, 8.691, 8.591], [1.366, 5.859, 9.992], [7.865, 5.227, 7.262], [2.407, 1.551, 6.323], [8.597, 6.703, 14.33], [9.995, 5.987, 13.884], [0.943, 5.465, 8.469], [9.067, 4.085, 7.341], [7.729, 9.145, 9.274], [6.522, 1.533, 14.656], [0.387, 9.993, 7.872], [8.819, 10.148, 11.723], [8.662, 2.136, 13.395], [1.448, 0.438, 5.627], [1.585, 0.188, 10.244], [2.788, 6.075, 12.139], [7.754, 7.709, 8.561], [10.11, 3.161, 11.447], [8.077, 10.421, 8.327], [6.843, 4.32, 10.597], [2.829, 0.433, 11.237], [0.643, 8.482, 5.689], [5.111, 9.277, 6.25], [0.287, 9.986, 6.249], [4.492, 8.036, 7.134], [2.027, 2.975, 5.589], [0.948, 0.635, 8.873], [1.867, 4.512, 7.549], [1.094, 8.518, 14.095], [8.392, 9.52, 22.976], [7.244, 9.157, 16.808], [4.511, 9.513, 24.462], [6.419, 0.762, 18.739], [10.014, 0.713, 20.363], [0.715, 2.399, 20.573], [3.659, 0.618, 18.883], [2.116, 6.069, 19.24], [6.006, 9.498, 20.492], [4.874, 7.778, 20.44], [0.557, 0.759, 24.073], [2.252, 9.445, 19.198], [7.276, 0.771, 22.692], [8.675, 6.0, 20.834], [8.783, 7.717, 18.786], [5.808, 0.766, 24.086], [7.528, 6.045, 19.178], [3.149, 6.004, 22.982], [3.471, 9.478, 20.867], [1.702, 9.506, 24.5], [6.2, 7.631, 18.782], [4.511, 6.008, 24.463], [3.41, 6.087, 20.9], [1.703, 6.004, 24.5], [2.348, 10.3, 12.623], [6.956, 6.02, 24.514], [1.706, 2.505, 24.499], [0.73, 9.577, 20.645], [4.561, 4.264, 22.498], [0.559, 7.757, 24.077], [4.557, 0.761, 22.501], [0.558, 4.257, 24.076], [0.026, 0.074, 17.062], [10.08, 8.622, 16.322], [4.514, 2.516, 24.455], [6.238, 4.526, 18.82], [7.26, 2.763, 18.798], [10.074, 7.795, 20.398], [3.725, 4.798, 18.781], [4.99, 0.761, 20.378], [3.567, 7.786, 18.858], [10.086, 4.162, 20.38], [9.804, 0.771, 22.489], [3.464, 2.595, 20.754], [9.808, 7.765, 22.493], [4.561, 7.756, 22.504], [9.761, 9.52, 24.447], [5.808, 4.266, 24.088], [8.394, 6.02, 22.981], [1.922, 9.494, 16.991], [7.279, 7.768, 22.696], [6.957, 2.518, 24.508], [6.954, 9.518, 24.505], [8.643, 9.509, 20.766], [4.853, 4.408, 20.39], [5.929, 2.606, 20.375], [2.03, 0.756, 22.685], [9.762, 6.014, 24.454], [8.826, 4.252, 18.766], [8.392, 2.521, 22.977], [3.147, 9.507, 22.983], [1.042, 0.718, 18.741], [7.414, 9.431, 18.918], [2.757, 2.623, 17.273], [9.806, 4.268, 22.492], [2.034, 7.755, 22.692], [7.279, 4.273, 22.697], [2.03, 4.256, 22.686], [0.617, 5.97, 20.629], [9.764, 2.516, 24.449], [5.81, 7.764, 24.09], [3.147, 2.508, 22.978], [8.667, 2.408, 20.664], [6.013, 6.075, 20.726], [5.268, 5.43, 14.759], [7.191, 4.101, 14.678], [0.815, 3.931, 16.469], [4.809, 1.207, 16.467], [4.759, 6.266, 17.071], [8.363, 7.667, 16.183], [2.514, 4.29, 14.715], [1.116, 2.588, 13.433], [2.265, 2.396, 19.159], [10.341, 1.701, 16.153], [9.077, 0.244, 18.51], [6.593, 2.845, 16.939], [1.126, 4.199, 18.92], [1.015, 7.818, 18.976], [7.502, 6.032, 16.87], [2.059, 6.211, 17.163], [3.373, 7.297, 15.122], [1.53, 7.777, 15.909], [7.139, 4.565, 12.15], [3.585, 5.767, 13.86]]}, "run_times": ["melt and quench of 2 cells with the learned potential PET-MAD, 64 runs (166 atoms): 2,729 to 7,114 s each on 4 vCPUs (AMD EPYC, Intel Xeon).", "r²SCAN relaxation, 127 runs (166 atoms): 375 to 3,554 s each on 16 vCPUs (AMD EPYC, Intel Xeon).", "HSE06 single point, 3 runs (166 atoms): 745 to 1,917 s each on 16 vCPUs (AMD EPYC, Intel Xeon)."]}